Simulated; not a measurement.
{"formula": "Sc2Au2Sn", "space_group": "P4/mbm", "property": "band gap", "method": {"name": "HSE06, without phonons or spin–orbit coupling", "program": "dft", "known_error": "In our tests HSE06 closed several narrow gaps, of up to 0.3 eV, and an optical one of 0.75 eV. A zero can also be false where the real crystal has a lower symmetry."}, "notes": ["The remaining notes are on the crystal's structure and ground state.", "A real form can lie above another if it is made at high pressure or temperature. DFT can also misrank two forms, as r²SCAN puts rutile above anatase, and hcp Co above bcc."], "structure": {"cell": {"a": 7.608, "c": 3.516}, "sites": [["Sc", "4g", 0.1671, 0.6671, 0], ["Au", "4h", 0.3701, 0.8701, 0.5], ["Sn", "2b", 0, 0, 0.5]], "relaxed_in": "r²SCAN", "starting_structure": "a calculated one from the Materials Project"}, "values": {"band_gap_eV": 0.0, "band_gap_with_spin_orbit_eV": null}, "ground_state": {"method": "r²SCAN", "program": "dft", "energy_above_hull_meV_per_atom": 50, "band_gap_eV": 0.0, "band_gap_with_spin_orbit_eV": 0.0, "magnetic_order": "none"}, "notes_on_the_results": {"notes": ["HSE06 with spin–orbit coupling wasn't run, since so plain a metal would have no gap with it either.", "The remaining notes are on the crystal's structure and ground state.", "Another structure of this formula, one from the Materials Project in space group P4_2/mnm, lies 17 meV per atom below the crystal."]}, "run_times": {"this_property": ["HSE06 single point with band energies (10 atoms, 108 k-points, bands at 6 k-points): 2.2 min on 16 vCPUs (AMD EPYC)."]}}